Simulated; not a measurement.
{"formula": "EuPtCd", "space_group": "Pnma", "property": "Bader charges", "method": {"name": "r²SCAN, with Bader's analysis of the density", "program": "our DFT code", "known_error": "In our tests on over 100 crystals, our DFT code's and VASP's mean charges of an element differed by 0.01 e in the median, and by about 0.3 e at most, in perchlorates, where our DFT code's match a calculation with all the electrons."}, "notes": ["A Bader charge is not an oxidation state: in a salt it's usually smaller, and in an alloy it also counts how the atoms share the space.", "Our own script averages the atoms' charges, and gives any maximum of the density on a bond between two like atoms of a non-metal or metalloid to those atoms.", "Electrons between the atoms, as in an electride, count as an atom's unless the density has a maximum there.", "The values leave out spin–orbit coupling.", "The remaining notes are on the crystal's structure and ground state.", "r²SCAN puts Eu's filled 4f levels too high, which narrows the gap of a compound of divalent Eu or closes it, and its volume can be 5% too small.", "r²SCAN can choose the wrong magnetic order in a metal."], "caution": "The crystal's structure or ground state is in some doubt; see the notes after the results.", "values": {"mean_charges_e": {"Eu": 1.34, "Pt": -1.42, "Cd": 0.09}, "mean_basin_volumes_Å3": {"Eu": 19.8, "Pt": 28.4, "Cd": 21.0}}, "structure": {"cell": {"a": 7.369, "b": 4.33, "c": 8.67}, "sites": [["Eu", "4c", 0.0384, 0.25, 0.1791], ["Pt", "4c", 0.2561, 0.25, 0.8714], ["Cd", "4c", 0.1382, 0.25, 0.5619]], "relaxed_in": "r²SCAN", "starting_structure": "a calculated one from the Materials Project"}, "ground_state": {"method": "r²SCAN", "program": "our DFT code", "energy_above_hull_meV_per_atom": 0, "magnetic_order": "ferromagnetic", "kind_of_order_is_decided_in_this_method": false}, "notes_on_the_results": {"notes": ["The remaining notes are on the crystal's structure and ground state.", "Learned potentials relaxed some other structures of this formula and put them higher, and DFT didn't calculate them, so one may still be lower.", "The magnetic order is undecided, since the lowest states are too close to rank with confidence.", "Spin–orbit coupling takes the ground state's density of states at the Fermi level from 0.58 to 0.85 per eV per atom. So large a change may come from a sharp peak, and is then unreliable."]}, "run_times": {"this_property": ["Our DFT code, r²SCAN single point with Bader charges (12 atoms, 320 k-points, spin-polarised): 61 s on 16 vCPUs (AMD EPYC)."]}}